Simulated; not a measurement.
{"formula": "LiAg2Cl4", "space_group": "Imma", "property": "relaxed structure and formation energy", "method": {"name": "r²SCAN", "program": "dft", "known_error": "On oxides and halides in our tests, it missed measured formation enthalpies by 0.07 eV per atom and volumes by 1% on average. Its competing phases and elements may have used any of our builds. Put on one zero, their energies agreed within 0.13 meV per atom in nine of ten, but about one magnetic run in fifty ended in another state."}, "notes": ["A learned potential took the relaxation's first steps, and DFT finished it. No distortion of lower symmetry was looked for, except any that an order of spins or orbitals brings, so the crystal may be unstable against one.", "The hull is built from a list of measured and predicted phases of these elements, in the same method. Most of those were relaxed by a learned potential and then loosely by DFT, which in a few left the potential's cell as it was.", "In our tests the cohesive energies of 22 transition metals missed by 0.4 eV per atom on average, and a compound carries its elements' errors in proportion.", "A label such as Ag1 counts that element's sites, in the structure's order.", "The formation energy is relative to bcc Li, fcc Ag and Cl₂ molecules.", "Our list of phases has no other structure of this formula, so none was compared.", "Its gap is called direct or indirect in the zone of the magnetic cell, which is twice as large as the crystal's primitive cell and folds its bands.", "r²SCAN can choose the wrong magnetic order, or give one to a crystal that really has none."], "caution": "Some of these results are doubtful; see the notes after them.", "structure": {"cell": {"a": 7.9, "b": 8.124, "c": 9.798}, "sites": [["Li", "4c", 0.25, 0.25, 0.25], ["Ag", "4a", 0, 0, 0], ["Ag", "4e", 0, 0.25, 0.6454], ["Cl", "8h", 0, 0.0347, 0.2495], ["Cl", "8i", 0.228, 0.25, -0.0037]], "relaxed_in": "r²SCAN", "before_relaxation": {"source": "a calculated one from the Alexandria database", "space_group": "Imma", "cell": {"a": 7.889, "b": 8, "c": 10.352}, "sites": [["Li", "4c", 0.25, 0.25, 0.25], ["Ag", "4a", 0, 0, 0], ["Ag", "4e", 0, 0.25, 0.6367], ["Cl", "8h", 0, 0.027, 0.2407], ["Cl", "8i", 0.238, 0.25, 0.0082]]}}, "values": {"formation_energy_eV_per_atom": -0.991, "energy_above_hull_meV_per_atom": 31, "cohesive_energy_eV_per_atom": 2.78, "band_gap_eV": 0.07, "gap_is_direct": false, "least_direct_gap_eV": 0.18, "density_g_per_cm3": 3.85, "volume_Å3_per_atom": 22.46, "magnetic_order": "antiferromagnetic", "kind_of_order_is_decided_in_this_method": true, "net_moment_μB_per_formula_unit": 0.0, "dimensions_of_bonding": 3, "is_polar": false, "nearest_neighbours_Å": {"Ag–Cl": 2.46, "Li–Cl": 2.49}, "neighbours": {"Li": "6 Cl (2 at 2.49 and 4 at 2.64 Å) [LiCl₆ octahedron, angles 83 to 97°]", "Ag1": "6 Cl (2 at 2.46 and 4 at 2.71 Å) [AgCl₆ octahedron, uneven bonds, angles 83 to 97°]", "Ag2": "4 Cl (2 at 2.53 and 2 at 2.56 Å) [AgCl₄ tetrahedron, angles 103 to 132°]", "Cl1": "2 Ag at 2.46 and 2.53 Å and 2 Li at 2.64 Å", "Cl2": "1 Li at 2.49 Å and 3 Ag (1 at 2.56 and 2 at 2.71 Å)"}, "shortest_distances_of_other_pairs_Å": {"Li–Ag": 3.75, "Li–Li": 3.95}, "lowest_mixture_of_other_formulas": [{"formula": "Ag3Cl5", "space_group": "C2/m", "share_of_atoms": 0.381, "formation_energy_eV_per_atom": -0.584, "structure_is_by_analogy": true}, {"formula": "Ag3Cl4", "space_group": "P-1", "share_of_atoms": 0.333, "formation_energy_eV_per_atom": -0.626, "structure_is_by_analogy": true}, {"formula": "LiCl", "space_group": "Fm-3m", "share_of_atoms": 0.286, "formation_energy_eV_per_atom": -2.071, "structure_is_from": "the Materials Project"}], "energy_above_that_mixture_meV_per_atom": 31}, "notes_on_the_results": {"notes": ["Through its 6 Cl, Li shares edges with 2 Li and 4 Ag, and corners with 6 Ag. Through its 6 Cl, Ag1 shares edges with 4 Li and 2 Ag, and corners with 6 Ag (Ag–Cl–Ag 107 to 124°). Through its 4 Cl, Ag2 shares corners with 6 Li and 6 Ag (Ag–Cl–Ag 107 to 124°).", "Without a U, the gap in r²SCAN of a compound with moments on an open d shell can be several times too narrow."]}, "run_times": {"relaxation_and_ground_state": ["The learned potential PET-MAD, first guess at the structure, which DFT may not use (14 atoms): 13 s on 4 vCPUs (AMD EPYC).", "r²SCAN single point, 5 runs (14 atoms): from 7 s (4×4×4 k-mesh, light settings) to 28 s (4×4×4 k-mesh, spin-polarised, light settings) on 4 vCPUs (Intel Xeon), summing to 99 s.", "r²SCAN single point, 7 runs (spin-polarised): from 11 s (28 atoms, 36 k-points, light settings) to 35 s (28 atoms, 144 k-points) on 16 vCPUs (Intel Xeon), summing to 2.3 min.", "r²SCAN relaxation (14 atoms, 5×5×5 k-mesh, spin-polarised, 9 steps): 31 s on 16 vCPUs (Intel Xeon).", "r²SCAN single point with band energies, 3 runs (28 atoms, 144 k-points, spin-polarised): from 53 s (bands at 10 k-points) to 2.1 min (bands at 74 k-points) on 16 vCPUs (Intel Xeon), summing to 4.4 min.", "Together these used 2.1 vCPU-hours."]}}